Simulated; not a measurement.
{"formula": "ScAl7N8", "space_group": "Cm", "property": "a dopant's or impurity's charge states, levels and formation energy", "of": {"defect": "interstitial Mn"}, "series": ["Guests between the atoms in ScAl7N8 (Cm)", "Mn between the atoms in different crystals"], "results": {"r²SCAN": {"method": {"name": "r²SCAN supercell at one k-point, searched from several starting structures in PBEsol, with more supplied afterwards, corrected for its size, and set against HSE06's band edges, with the energies of the states that are stable or nearly so from a larger supercell of 128 atoms", "program": "VASP 6.6.1 for the supercells and the alignment of the band edges, and our DFT code for the host's permittivities, gap in HSE06 and competing phases, with our own scripts for the search, the relaxations and the size correction", "known_error": "As it's run here, against 10 measured levels of interstitials (all in Si or Ge), this method was 0.08 eV off on average, or 7% of the gap (18% at worst), where guessing mid-gap is 27% off. Any that it didn't find in the gap (2) count as at its edge. That passed our mark. The tests of the method as it's run here weren't blind: the calculation, and our rules for which values count, were refined after results on those cases had been seen, though nothing was fitted to them. Formation energies were checked only for 8 interstitial 3d metals in Si, and were 0.43 eV (16%) from measured ones on average, and mostly too low.", "formation_energies": "They are VASP's, all raised by 0.01 eV, which is our DFT code's difference from it on single points at a charge of +2, each with its own elements. That is because VASP's PAW files here are lighter. At a charge of +4 the shifted energy still lies about 0.13 eV above our DFT code's."}, "values": {"host_band_gap_in_HSE06_eV": 5.35, "stable_charges": [4, 3, 2, 1, 0, -1], "transition_levels": [{"charges": "+4/+3", "above_valence_band_eV": 0.76, "below_conduction_band_eV": 4.59}, {"charges": "+3/+2", "above_valence_band_eV": 1.1, "below_conduction_band_eV": 4.24}, {"charges": "+2/+1", "above_valence_band_eV": 3.05, "below_conduction_band_eV": 2.29}, {"charges": "+1/0", "above_valence_band_eV": 4.02, "below_conduction_band_eV": 1.33}, {"charges": "0/-1", "above_valence_band_eV": 4.84, "below_conduction_band_eV": 0.51}], "formation_energy_with_fermi_level_at_valence_band_top_eV": {"+4": -3.0, "+3": -2.25, "+2": -1.14, "+1": 1.91, "0": 5.93, "-1": 10.77, "-2": 16.38, "-3": 22.29}, "formation_energy_with_fermi_level_in_mid_gap_eV": 4.2, "growth_for_these_energies": {"favours_the_defect": "most", "chemical_potentials_from_elements_at_0_K_eV": {"Mn": -0.06}, "in_equilibrium_with": ["the phases into which the crystal would decompose, in its place", "solid Mn₇Al (structure from our own calculations)", "solid Mn₈N (structure from our own calculations)", "solid AlN from the Materials Project"]}, "unpaired_electrons": {"+4": 3, "+3": 2, "+2": 5, "+1": 4, "0": 3, "-1": 2}, "capture_of_a_carrier": {"charge_before": 1, "captures": "hole", "zero_phonon_line_eV": 3.05, "relaxation_energy_eV": 0.8, "mean_phonon_energy_meV": 71, "huang_rhys_factor": 11.2, "classical_barrier_to_nonradiative_capture_eV": 1.59, "emission_peak_if_radiative_eV": 2.25, "emission_width_at_300_K_eV": 0.6}}, "bader_charges": {"method": "Bader's partition of r²SCAN's density in our DFT code, on VASP's structures and spins, in units of e. They are usually much smaller than formal charges.", "by_the_cell's_charge": {"+4": {"guest": 1.52, "nearest_neighbours": [{"element": "N", "count": 5, "mean_charge": -2.1, "in_the_perfect_crystal": -2.37}]}, "+3": {"guest": 1.19, "nearest_neighbours": [{"element": "N", "count": 6, "mean_charge": -2.21, "in_the_perfect_crystal": -2.39}]}, "+2": {"guest": 1.14, "nearest_neighbours": [{"element": "Al", "count": 1, "mean_charge": 2.48, "in_the_perfect_crystal": 2.5}, {"element": "N", "count": 5, "mean_charge": -2.34, "in_the_perfect_crystal": -2.43}]}, "+1": {"guest": 0.57, "nearest_neighbours": [{"element": "Al", "count": 1, "mean_charge": 2.45, "in_the_perfect_crystal": 2.5}, {"element": "N", "count": 3, "mean_charge": -2.28, "in_the_perfect_crystal": -2.39}]}, "0": {"guest": -0.08, "nearest_neighbours": [{"element": "Al", "count": 2, "mean_charge": 2.45, "in_the_perfect_crystal": 2.5}, {"element": "N", "count": 2, "mean_charge": -2.31, "in_the_perfect_crystal": -2.5}]}, "−1": {"guest": -0.49, "nearest_neighbours": [{"element": "Al", "count": 2, "mean_charge": 2.43, "in_the_perfect_crystal": 2.5}, {"element": "N", "count": 2, "mean_charge": -2.34, "in_the_perfect_crystal": -2.5}]}}}, "second_code": {"method": "Our DFT code repeated the stable states in r²SCAN as single points on VASP's structures and spins, with its own PAW files and its own energies of the elements. It then searched each for a lower electronic state, with the spin free and the atoms held. The structures, the band edges, any change in a larger supercell and any hydrogen-like estimate are taken from the first calculation, so those aren't checked.", "levels_above_valence_band": {"(+4/+3)": {"VASP_eV": 0.76, "dft_eV": 0.78, "difference_as_percent_of_the_gap": 0.4}, "(+3/+2)": {"VASP_eV": 1.1, "dft_eV": 1.21, "difference_as_percent_of_the_gap": 2.0}, "(+2/+1)": {"VASP_eV": 3.05, "dft_eV": 3.04, "difference_as_percent_of_the_gap": -0.2}, "(+1/0)": {"VASP_eV": 4.02, "dft_eV": 4.0, "difference_as_percent_of_the_gap": -0.4}, "(0/−1)": {"VASP_eV": 4.84, "dft_eV": 4.85, "difference_as_percent_of_the_gap": 0.3}}, "formation_energy_from_the_elements_in_mid_gap": {"VASP_eV": 4.14, "dft_eV": 4.14, "difference_as_percent": 0.1}, "search_by_charge": {"+4": "It found no state more than 0.05 eV lower.", "+3": "It found no state more than 0.05 eV lower.", "+2": "It found no state more than 0.05 eV lower.", "+1": "It found no state more than 0.05 eV lower.", "0": "It found no state more than 0.05 eV lower.", "−1": "It found no state more than 0.05 eV lower."}}}, "HSE06": {"method": {"name": "HSE06 supercell at one k-point, with the atoms relaxed from where r²SCAN left them after a search in PBEsol, and also from where the other hybrid did, and from the structures that were supplied afterwards, and corrected for its size, with r²SCAN's changes of energy in a larger supercell of 128 atoms", "program": "Our DFT code, after the semilocal runs in VASP 6.6.1, with our own scripts for the search, the relaxations and the size correction", "known_error": "As it's run here, against 9 measured levels of interstitials (all in Si or Ge), this method was 0.13 eV off on average, or 12% of the gap (28% at worst), where guessing mid-gap is 26% off. Any that it didn't find in the gap (2) count as at its edge. That missed our pass mark, since it lacked over a fifth of the levels. It gave no value for 1 more. The tests of the method as it's run here weren't blind: the calculation, and our rules for which values count, were refined after results on those cases had been seen, though nothing was fitted to them."}, "values": {"host_band_gap_eV": 5.35, "stable_charges": [4, 3, 2, 1, 0, -1], "transition_levels": [{"charges": "+4/+3", "above_valence_band_eV": 0.42, "below_conduction_band_eV": 4.93}, {"charges": "+3/+2", "above_valence_band_eV": 0.61, "below_conduction_band_eV": 4.74}, {"charges": "+2/+1", "above_valence_band_eV": 3.17, "below_conduction_band_eV": 2.18}, {"charges": "+1/0", "above_valence_band_eV": 4.17, "below_conduction_band_eV": 1.17}, {"charges": "0/-1", "above_valence_band_eV": 4.92, "below_conduction_band_eV": 0.43}], "capture_of_a_carrier": {"charge_before": 1, "captures": "hole", "zero_phonon_line_eV": 3.17, "relaxation_energy_eV": 0.84, "mean_phonon_energy_meV": 74, "huang_rhys_factor": 11.4, "classical_barrier_to_nonradiative_capture_eV": 1.61, "emission_peak_if_radiative_eV": 2.33, "emission_width_at_300_K_eV": 0.62}}}, "DD-RSH-CAM": {"method": {"name": "DD-RSH-CAM supercell at one k-point, with the atoms relaxed from where r²SCAN left them after a search in PBEsol, and also from where the other hybrid did, and from the structures that were supplied afterwards, and corrected for its size, with r²SCAN's changes of energy in a larger supercell of 128 atoms", "program": "Our DFT code, after the semilocal runs in VASP 6.6.1, with our own scripts for the search, the relaxations and the size correction", "known_error": "As it's run here, against 9 measured levels of interstitials (all in Si or Ge), this method was 0.23 eV off on average, or 20% of the gap (54% at worst), and mostly too high, where guessing mid-gap is 26% off. Any that it didn't find in the gap (2) count as at its edge. That missed our pass mark, since it lacked over a fifth of the levels. It gave no value for 1 more. The tests of the method as it's run here weren't blind: the calculation, and our rules for which values count, were refined after results on those cases had been seen, though nothing was fitted to them."}, "values": {"host_band_gap_eV": 6.0, "stable_charges": [4, 3, 2, 1, 0, -1], "transition_levels": [{"charges": "+4/+3", "above_valence_band_eV": 0.32, "below_conduction_band_eV": 5.69}, {"charges": "+3/+2", "above_valence_band_eV": 0.44, "below_conduction_band_eV": 5.56}, {"charges": "+2/+1", "above_valence_band_eV": 4.4, "below_conduction_band_eV": 1.61}, {"charges": "+1/0", "above_valence_band_eV": 5.22, "below_conduction_band_eV": 0.78}, {"charges": "0/-1", "above_valence_band_eV": 5.51, "below_conduction_band_eV": 0.49}], "capture_of_a_carrier": {"charge_before": 1, "captures": "hole", "zero_phonon_line_eV": 4.4, "relaxation_energy_eV": 1.11, "mean_phonon_energy_meV": 70, "huang_rhys_factor": 15.8, "classical_barrier_to_nonradiative_capture_eV": 2.42, "emission_peak_if_radiative_eV": 3.28, "emission_width_at_300_K_eV": 0.7}}}}, "agreement": "The functionals r²SCAN, HSE06 and DD-RSH-CAM agree that this defect can turn positive (a donor level) or negative (an acceptor level), and that it is stable at a charge of +4, +3, +2, +1, 0 and −1. A level counts here however deep it is, and needn't dope the crystal. Of the levels that can be compared, (+2/+1) differs most: r²SCAN, HSE06 and DD-RSH-CAM put it 57%, 59% and 73% of the way up their gaps, and differ by 16% of the gap. These results aren't independent: they share the structures that were supplied, the hybrids otherwise start from r²SCAN's structures and spins, or from each other's, and try no other charge, and r²SCAN takes HSE06's band edges. At a charge of +3 their spins differ, with a net moment of 2 μB in r²SCAN, 2 μB in HSE06 and 4 μB in DD-RSH-CAM.", "formation_energy_from_the_elements_in_mid_gap": {"about": "The guest comes from its element at 0 K, and any atom that it replaces returns to its own, so no compound limits their chemical potentials. The Fermi level is in the middle of HSE06's gap, and each method has its own lowest charge there. The elements have r²SCAN's structures and magnetic orders in each method, but for weak moments and moves worth under 0.05 eV, and any change that r²SCAN found in a larger supercell is added in each. Unless it's noted otherwise, the r²SCAN and rev-vdW-DF2 values are VASP's, shifted by our DFT code's difference from it on single points in r²SCAN. The HSE06 value comes from the same code and supercells as its levels, with no dispersion forces. The rev-vdW-DF2 value comes from single points in VASP on r²SCAN's structures and spins, at each charge within 0.5 eV of the lowest in r²SCAN. HSE06's and rev-vdW-DF2's formation energies haven't been checked against measurements. The charge in mid-gap is +2 in r²SCAN, +2 in HSE06, +1 in rev-vdW-DF2. HSE06's value rests on elemental Mn, and a hybrid is poorly suited to a magnetic metal.", "r²SCAN": {"program": "VASP, shifted towards our DFT code", "charge": 2, "energy_eV": 4.14}, "HSE06": {"program": "our DFT code", "charge": 2, "energy_eV": 3.58, "by_charge_with_fermi_level_at_valence_band_top_eV": {"+4": -2.79, "+3": -2.38, "+2": -1.77, "+1": 1.4, "0": 5.57, "−1": 10.49}}, "rev-vdW-DF2": {"program": "VASP, shifted towards our DFT code", "charge": 1, "energy_eV": 4.99}, "agreement": {"on_the_sign": "they agree", "spread_eV": 1.41, "spread_as_percent_of_the_mean_size": 33}}, "explaining_quantities": {"about": "These are for the first supercell, and the charges that came out stable, except those whose energy is only an estimate. Each functional relaxes from the last one's structure, and stops once it's predicted to gain under 8 meV more (16 in r²SCAN, after its first step), so distances may be a few hundredths of an Å off its own minimum, or still the last one's. One k-point can split bonds that should be equal, by as much as 6% for a soft centre in a narrow gap, and so a splitting of that size doesn't show a real distortion. A guest's move off its site may be false too. Orbitals are Kohn–Sham ones at the supercell's one k-point, which misses the band edges, and count from that functional's own valence-band top with no correction for the cell's charge, so they aren't transition levels. The nearest atoms needn't all be bonded.", "host_band_edges_on_r²SCAN's_structure_with_the_mean_potentials_aligned": {"r²SCAN": {"valence_band_top_eV": 0.0, "conduction_band_bottom_eV": 4.67}, "HSE06": {"valence_band_top_eV": -0.62, "conduction_band_bottom_eV": 4.72}}, "host_static_permittivity_in_r²SCAN_principal_values": [8.4, 8.5, 10.1], "r²SCAN": {"moments_and_shares": "within VASP's atomic spheres", "by_charge": {"+4": {"nearest_atoms_Å": {"N": [1.8, 1.92, 1.93, 2.08, 2.18]}, "largest_move_of_a_host_atom_Å": 0.89, "the_cell's_moment_μB": 3, "moment_on_the_guest_μB": 2.65, "highest_filled_orbital": {"eV": -0.16, "percent_on_the_guest": 5}, "lowest_empty_orbital": {"eV": 1.81, "percent_on_the_guest": 85}}, "+3": {"nearest_atoms_Å": {"N": [1.85, 1.99, 1.99, 2.19, 2.2, 2.2], "Al": [2.29, 2.29]}, "largest_move_of_a_host_atom_Å": 0.66, "the_cell's_moment_μB": 2, "moment_on_the_guest_μB": 1.78, "highest_filled_orbital": {"eV": 1.21, "percent_on_the_guest": 83}, "lowest_empty_orbital": {"eV": 2.21, "percent_on_the_guest": 83}}, "+2": {"nearest_atoms_Å": {"N": [1.97, 2.21, 2.21, 2.29, 2.29], "Al": [2.4]}, "largest_move_of_a_host_atom_Å": 1.02, "the_cell's_moment_μB": 5, "moment_on_the_guest_μB": 4.19, "highest_filled_orbital": {"eV": 0.82, "percent_on_the_guest": 60}, "lowest_empty_orbital": {"eV": 3.19, "percent_on_the_guest": 86}}, "+1": {"nearest_atoms_Å": {"N": [1.94, 2.22, 2.22], "Al": [2.24]}, "largest_move_of_a_host_atom_Å": 0.97, "the_cell's_moment_μB": 4, "moment_on_the_guest_μB": 3.47, "highest_filled_orbital": {"eV": 2.81, "percent_on_the_guest": 81}, "lowest_empty_orbital": {"eV": 4.08, "percent_on_the_guest": 64}}, "0": {"nearest_atoms_Å": {"N": [1.89, 1.91], "Al": [2.21, 2.27]}, "largest_move_of_a_host_atom_Å": 1.07, "the_cell's_moment_μB": 3, "moment_on_the_guest_μB": 2.8, "highest_filled_orbital": {"eV": 2.53, "percent_on_the_guest": 69}, "lowest_empty_orbital": {"eV": 4.35, "percent_on_the_guest": 53}}, "-1": {"nearest_atoms_Å": {"N": [1.91, 1.92], "Al": [2.18, 2.24]}, "largest_move_of_a_host_atom_Å": 1.0, "the_cell's_moment_μB": 2, "moment_on_the_guest_μB": 2.5, "highest_filled_orbital": {"eV": 3.65, "percent_on_the_guest": 53}, "lowest_empty_orbital": {"eV": 4.6, "percent_on_the_guest": 42}}}}, "HSE06": {"moments_and_shares": "Hirshfeld's and Voronoi's, in our DFT code", "by_charge": {"+4": {"nearest_atoms_Å": {"N": [1.8, 1.91, 1.92, 2.07, 2.17]}, "largest_move_of_a_host_atom_Å": 0.9, "the_cell's_moment_μB": 3, "moment_on_the_guest_μB": 2.7, "highest_filled_orbital": {"eV": -0.21, "percent_on_the_guest": 1}, "lowest_empty_orbital": {"eV": 2.76, "percent_on_the_guest": 44}}, "+3": {"nearest_atoms_Å": {"N": [1.85, 1.99, 1.99, 2.18, 2.19, 2.19], "Al": [2.3, 2.3]}, "largest_move_of_a_host_atom_Å": 0.67, "the_cell's_moment_μB": 2, "moment_on_the_guest_μB": 1.76, "highest_filled_orbital": {"eV": 0.51, "percent_on_the_guest": 62}, "lowest_empty_orbital": {"eV": 3.68, "percent_on_the_guest": 63}}, "+2": {"nearest_atoms_Å": {"N": [1.98, 2.21, 2.21, 2.28, 2.28], "Al": [2.43]}, "largest_move_of_a_host_atom_Å": 1.04, "the_cell's_moment_μB": 5, "moment_on_the_guest_μB": 4.2, "highest_filled_orbital": {"eV": 0.48, "percent_on_the_guest": 29}, "lowest_empty_orbital": {"eV": 4.61, "percent_on_the_guest": 58}}, "+1": {"nearest_atoms_Å": {"N": [1.95, 2.22, 2.22], "Al": [2.24]}, "largest_move_of_a_host_atom_Å": 0.98, "the_cell's_moment_μB": 4, "moment_on_the_guest_μB": 3.44, "highest_filled_orbital": {"eV": 2.8, "percent_on_the_guest": 66}, "lowest_empty_orbital": {"eV": 5.29, "percent_on_the_guest": 30}}, "0": {"nearest_atoms_Å": {"N": [1.89, 1.9], "Al": [2.21, 2.27]}, "largest_move_of_a_host_atom_Å": 1.07, "the_cell's_moment_μB": 3, "moment_on_the_guest_μB": 2.81, "highest_filled_orbital": {"eV": 2.93, "percent_on_the_guest": 49}, "lowest_empty_orbital": {"eV": 5.35, "percent_on_the_guest": 23}}, "-1": {"nearest_atoms_Å": {"N": [1.91, 1.93], "Al": [2.2, 2.25]}, "largest_move_of_a_host_atom_Å": 0.98, "the_cell's_moment_μB": 2, "moment_on_the_guest_μB": 2.59, "highest_filled_orbital": {"eV": 4.03, "percent_on_the_guest": 31}, "lowest_empty_orbital": {"eV": 5.62, "percent_on_the_guest": 16}}}}, "DD-RSH-CAM": {"moments_and_shares": "Hirshfeld's and Voronoi's, in our DFT code", "by_charge": {"+4": {"nearest_atoms_Å": {"N": [1.82, 1.92, 1.93, 2.06, 2.16]}, "largest_move_of_a_host_atom_Å": 0.92, "the_cell's_moment_μB": 3, "moment_on_the_guest_μB": 3.16, "highest_filled_orbital": {"eV": -0.23, "percent_on_the_guest": 1}, "lowest_empty_orbital": {"eV": 3.21, "percent_on_the_guest": 35}}, "+3": {"nearest_atoms_Å": {"N": [1.84, 2.03, 2.03, 2.23, 2.27, 2.27]}, "largest_move_of_a_host_atom_Å": 0.88, "the_cell's_moment_μB": 4, "moment_on_the_guest_μB": 3.63, "highest_filled_orbital": {"eV": 0.18, "percent_on_the_guest": 21}, "lowest_empty_orbital": {"eV": 4.12, "percent_on_the_guest": 46}}, "+2": {"nearest_atoms_Å": {"N": [2.01, 2.22, 2.22, 2.27, 2.27], "Al": [2.45, 2.48, 2.48]}, "largest_move_of_a_host_atom_Å": 1.06, "the_cell's_moment_μB": 5, "moment_on_the_guest_μB": 4.37, "highest_filled_orbital": {"eV": 0.18, "percent_on_the_guest": 14}, "lowest_empty_orbital": {"eV": 6.21, "percent_on_the_guest": 30}}, "+1": {"nearest_atoms_Å": {"N": [1.99, 2.23, 2.23, 2.42, 2.42], "Al": [2.27]}, "largest_move_of_a_host_atom_Å": 0.96, "the_cell's_moment_μB": 4, "moment_on_the_guest_μB": 3.98, "highest_filled_orbital": {"eV": 3.57, "percent_on_the_guest": 37}, "lowest_empty_orbital": {"eV": 6.51, "percent_on_the_guest": 26}}, "0": {"nearest_atoms_Å": {"N": [1.91, 1.91], "Al": [2.22, 2.27]}, "largest_move_of_a_host_atom_Å": 1.07, "the_cell's_moment_μB": 3, "moment_on_the_guest_μB": 3.13, "highest_filled_orbital": {"eV": 3.46, "percent_on_the_guest": 43}, "lowest_empty_orbital": {"eV": 6.16, "percent_on_the_guest": 19}}, "-1": {"nearest_atoms_Å": {"N": [1.92, 1.95], "Al": [2.23, 2.27]}, "largest_move_of_a_host_atom_Å": 1.02, "the_cell's_moment_μB": 2, "moment_on_the_guest_μB": 3.06, "highest_filled_orbital": {"eV": 4.34, "percent_on_the_guest": 22}, "lowest_empty_orbital": {"eV": 6.6, "percent_on_the_guest": 10}}}}}, "structure": {"host": {"relaxed_in": "r²SCAN", "relaxed_by": "our DFT code", "cell": {"a": 10.037, "b": 6.322, "c": 7.426, "beta": 132.42}, "sites": [["Sc", "2a", 0, 0, 0], ["Al", "2a", 0.0914, 0, 0.6677], ["Al", "2a", 0.5068, 0, 0.0055], ["Al", "2a", 0.5827, 0, 0.6645], ["Al", "4b", 0.2545, 0.253, 0.5017], ["Al", "4b", 0.3413, 0.2476, 0.1728], ["N", "2a", 0.2063, 0, 1.0004], ["N", "2a", 0.2828, 0, 0.6684], ["N", "2a", 0.7005, 0, 0.0034], ["N", "2a", 0.7621, 0, 0.6476], ["N", "4b", 0.0329, 0.2643, 0.1804], ["N", "4b", 0.4455, 0.2523, 0.5034]], "starting_structure": "an ordered model of a disordered alloy, made by putting other elements into a structure from the Materials Project or the Crystallography Open Database and relaxing it with the learned potential PET-OMat"}, "defect_in_r²SCAN": {"supercell_vectors_Å": [[-5.012, 6.322, 5.48], [5.012, 6.322, -5.48], [-5.026, 6.322, -5.484]], "the_16_nearest_atoms_from_the_guest_by_charge_Å": {"+4": [["N", 1.18, -1.18, -0.68], ["N", 0.92, 1.52, -0.71], ["N", 0.9, 0.14, 1.7], ["N", -1.33, 0.15, -1.59], ["N", -1.4, -1.34, 1.0], ["Al", -1.08, 1.93, -0.85], ["Al", -1.09, 0.21, 2.12], ["N", -1.43, 1.72, 1.01], ["Al", -1.7, -1.57, -0.86], ["Al", 1.83, -1.48, 1.09], ["Al", 1.86, 0.19, -1.82], ["Al", 1.71, 1.79, 1.04], ["Al", -0.78, 0.16, -3.52], ["Al", -0.79, -2.99, 1.92], ["N", 1.13, 0.18, -3.53], ["N", 1.12, -2.98, 1.93]], "+3": [["N", 1.11, 0.0, 1.48], ["N", 1.03, -1.43, -0.92], ["N", 1.03, 1.43, -0.92], ["N", -1.2, 0.0, -1.84], ["N", -1.35, -1.57, 0.75], ["N", -1.35, 1.57, 0.75], ["Al", -0.92, -1.77, -1.12], ["Al", -0.92, 1.78, -1.12], ["Al", -1.44, 0.0, 1.84], ["Al", 1.84, -1.64, 0.82], ["Al", 1.84, 1.64, 0.82], ["Al", 1.79, 0.0, -1.99], ["Al", -0.72, -3.17, 1.69], ["Al", -0.72, 3.17, 1.69], ["N", 1.18, -3.15, 1.69], ["N", 1.18, 3.16, 1.69]], "+2": [["N", 1.54, 0.0, -1.22], ["N", -1.65, -1.45, -0.25], ["N", -1.65, 1.45, -0.25], ["N", 0.94, -1.54, 1.41], ["N", 0.94, 1.54, 1.41], ["Al", -1.95, 0.0, -1.39], ["Al", -1.05, 1.64, 1.56], ["Al", -1.05, -1.64, 1.56], ["Al", 1.81, -1.72, -0.34], ["Al", 1.81, 1.71, -0.34], ["N", -1.59, 0.0, 2.28], ["Al", 1.63, 0.0, 2.4], ["Sc", -0.97, -3.1, -1.27], ["Sc", -0.97, 3.1, -1.27], ["Al", 1.6, 0.0, -3.13], ["N", 1.12, 3.15, -1.28]], "+1": [["N", 1.64, 0.0, -1.04], ["N", -1.65, 1.48, -0.04], ["N", -1.65, -1.48, -0.04], ["Al", -1.87, 0.0, -1.23], ["N", 0.99, 1.56, 1.63], ["N", 0.99, -1.57, 1.63], ["Al", 1.83, -1.7, -0.12], ["Al", 1.83, 1.7, -0.12], ["Al", -0.98, 1.61, 1.72], ["Al", -0.98, -1.61, 1.72], ["N", -1.56, 0.0, 2.48], ["Al", 1.64, 0.0, 2.57], ["Al", 1.64, 0.0, -2.94], ["Sc", -0.93, 3.09, -1.06], ["Sc", -0.93, -3.09, -1.06], ["N", -1.66, 0.0, -3.07]], "0": [["N", 1.72, 0.0, 0.78], ["N", -1.58, 0.0, -1.07], ["Al", -1.9, 0.0, 1.13], ["Al", 1.88, 0.0, -1.27], ["Al", -0.87, 1.62, -1.92], ["Al", -0.87, -1.62, -1.92], ["N", 1.09, 1.6, -1.99], ["N", 1.1, -1.6, -1.99], ["Al", 1.78, 1.61, 1.76], ["Al", 1.78, -1.61, 1.76], ["N", -1.78, -1.61, 1.97], ["N", -1.78, 1.61, 1.98], ["Sc", -0.86, 2.99, 0.81], ["Sc", -0.86, -3.0, 0.81], ["N", 1.23, 3.14, 0.82], ["N", 1.23, -3.14, 0.82]], "-1": [["N", 1.74, -0.04, 0.78], ["N", -1.58, -0.04, -1.09], ["Al", -1.82, -0.07, 1.21], ["Al", 1.87, -0.06, -1.22], ["Al", -0.89, 1.59, -1.88], ["Al", -0.88, -1.67, -1.87], ["N", 1.09, 1.56, -1.94], ["N", 1.09, -1.67, -1.95], ["Al", 1.73, 1.56, 1.78], ["Al", 1.72, -1.64, 1.77], ["Sc", -0.85, 2.85, 0.84], ["N", -1.84, 1.55, 2.08], ["Sc", -0.86, -2.95, 0.86], ["N", -1.86, -1.67, 2.09], ["N", 1.24, 3.12, 0.87], ["N", 1.24, -3.2, 0.86]]}}}, "notes": {"on all the methods": ["Charges from +5 to −3 were calculated, in a supercell of 64 atoms whose images lie 9.8 Å apart. There, at one mean-value k-point, away from Γ, VASP relaxed 355 defect structures with PBEsol, and then, with r²SCAN, the best at each charge that the defect held. A relaxation stops, often at its first step in the second functional, once it is predicted to gain under 4 meV more in the first or 8 meV in the second (16 after its first step), and that gain is counted. One that runs out of steps may have up to 50 meV left. The size correction (after Kumagai and Oba) uses a static permittivity of 8.4 to 10.1 by axis. Of the structures in PBEsol, 192 began from random places, at charges of +4, +3, +2, +1, 0, −1, −2 and −3. An earlier best structure at each such charge was also relaxed further in PBEsol, towards a tolerance of 0.2 meV. Where PBEsol left other forms near the best there, the lowest few were relaxed in r²SCAN too. Last, eight in PBEsol began from the best structure of a nearby charge. That stage, with its finds carried to nearby charges, lowered the first supercell's own state by 0.33 eV at 0, 1.15 eV at −1, 0.88 eV at −2 and 0.63 eV at −3. Since the first supercell's size can decide between close structures, one more of them, at a charge of −1, was relaxed in r²SCAN in a larger one too. No clearly lower state came of that. After all that, three more structures were supplied, since other runs of ours suggested a lower state or a further stable charge. At +2 and +1 there were two that we had reached by relaxations, at this charge or others, from a structure that our searches by DFT had found for another guest in this crystal. At 0 there was one that we had reached by relaxations, at this charge or others, in a further search of spins on some of the structures that this study had found in PBEsol. Each was relaxed in r²SCAN in the first supercell and, if it was sound there, in the larger one, which decides. That lowered r²SCAN's own state by 0.37 eV at +2, 0.34 eV at +1 and 0.92 eV at 0. Each form that we had reached so was also tried in PBEsol at any nearby charge where it seemed promising, and only the best were supplied.", "But for what was supplied, only its likeliest places and some random ones were calculated, so a lower one may have been missed.", "A guest that takes a host atom's site, and leaves that atom between the others, can count as this defect too, but the search often misses such forms. The values aren't compared with those of the two as separate defects, which may cost less.", "At a charge of −2 the larger supercell changed the energy by far more than is usual, so the two cells may have relaxed to different structures, and the energies and levels there are less sure.", "Only the nearest neighbours are listed, so longer bonds may be left out.", "Every value leaves out spin–orbit coupling, which in r²SCAN hardly changes the host's gap.", "The host was relaxed with its symmetry kept. On a coarser k-mesh that both codes took, VASP's gap with the supercell's PAW files differs from our DFT code's in HSE06 by −0.011 eV (−0.2%), and in DD-RSH-CAM by −0.051 eV (−0.8%). The conduction-band bottom is set by our DFT code's gap, so depths below it from VASP's cells would change by as much against VASP's own.", "DD-RSH-CAM's share of exact exchange comes from the electronic permittivity in r²SCAN, and wasn't made self-consistent. Fitted to the screening in the random-phase approximation on r²SCAN's bands, its inverse range is 1.42 Å⁻¹.", "The search can still miss a lower structure. In 91 settled defects of a random sample, twelve further random starting structures at each charge that they held lowered the least energy at some Fermi level by over 0.1 eV in 11, in r²SCAN's first supercell. The median of those falls was 0.4 eV (17% of the gap), and the largest 1.9 eV. Counting unstable charges too, 27 of 424 states fell by over 0.1 eV. This record's search had one more round than was tested there, and how often that still misses a structure wasn't measured.", "At a charge of 0, the search's last stage replaced its earlier state, for a gain of under 0.5 eV. That earlier state could still be the lower in a larger supercell or a hybrid.", "To scale any error here, 0.1 eV is 1.9% of this crystal's gap in HSE06. The tests and other runs of ours that the methods' notes cite mostly used earlier builds of the programs."], "on r²SCAN": ["Aligned by the mean electrostatic potential, HSE06's valence-band top lies 0.62 eV below r²SCAN's, and its conduction-band bottom 0.05 eV above r²SCAN's, whose gap is 4.67 eV with the supercell's settings. Unless it is said below, a deep level stays put while those edges move, so its depth changes by that edge's shift.", "With r²SCAN, VASP also relaxed the states that are stable or nearly so in a larger supercell, of 128 atoms whose images lie 11.9 Å apart, and corrected them likewise. That changed their energies by −0.17 eV at +4, −0.14 eV at +3, +0.03 eV at +2, +0.08 eV at +1, +0.38 eV at 0, +0.46 eV at −1 and +0.65 eV at −2. The results include those changes, while the structures and the relaxation that follows a capture are the first cell's. Any other charge takes the change of the nearest one that was repeated. Counting from the valence-band top, the first cell alone gave (+4/+3) at 0.73 eV; (+3/+2) at 0.93 eV; (+2/+1) at 3.01 eV; (+1/0) at 3.71 eV; (0/−1) at 4.76 eV. A still larger cell might move (+3/+2) and (+1/0) by up to as much again, either way.", "At a charge of +3, with two unpaired electrons and 90% of the atoms' spin on one Mn, it has 6 N at 1.85 to 2.20 Å. At a charge of +2, with five unpaired electrons and 91% of the atoms' spin on one Mn, it has 5 N at 1.97 to 2.29 Å and 1 Al at 2.40 Å, and one Al atom has moved 1.0 Å away from it. At a charge of +4, with three unpaired electrons and 92% of the atoms' spin on one Mn, it has 5 N at 1.80 to 2.18 Å, and one Al atom has moved 0.9 Å away from it. At a charge of +1, with four unpaired electrons and 92% of the atoms' spin on one Mn, it has 3 N at 1.94 to 2.22 Å and 1 Al at 2.24 Å, and one Al atom has moved 1.0 Å away from it. At a charge of 0, with three unpaired electrons and 93% of the atoms' spin on one Mn, it has 2 N at 1.90 Å and 2 Al at 2.21 to 2.27 Å, and one Al atom has moved 1.1 Å away from it.", "These energies put the crystal 84 meV per atom above its competing phases of other formulas, so it is taken as level with them, which narrows the chemical potentials' range or fixes them. From its element at 0 K, whatever else that would form, it costs 0.06 eV less.", "At a charge of +1 the defect can capture a hole from the valence-band top, which frees 3.05 eV. The atoms then move, by 1.7 amu^½ Å in mass-weighted distance, and give 0.80 eV to phonons, so the emission peaks at 2.25 eV. Of that relaxation, 0.28 eV is the correction for the cell's size, mostly for the ions' polarisation beyond it. The motion and its forces are only those within the cell. By the forces that set off that motion, the phonons' mean energy is 71 meV, and so the Huang–Rhys factor is 11. That makes the band 0.56 eV wide at half its height in the cold, and 0.60 eV at 300 K. The two states' parabolas cross 1.6 eV up, which is the classical barrier to capture without light. Any error in HSE06's gap passes into these energies. Stiff modes rule the phonons' mean energy, so the Huang–Rhys factor is a lower bound. This isn't the light of a transition within Mn's own d or f shells, which wasn't calculated. The hole is taken from its band's edge, though by this method it first traps itself in this crystal, by 0.40 eV, which would lower the zero-phonon line by as much. In our tests of an earlier version of this method in GaN, emission peaks were 0.15 to 0.9 eV too low, or 4 to 26% of its gap.", "Where Mn has a partly filled d or f shell, its levels are less sure, since r²SCAN misplaces such a shell.", "N₂ is taken as no richer than at 1000 K and 1 bar, and all else is at 0 K. With the Fermi level less than 0.75 eV above the valence-band top its energy is below zero, so it would form until it had pushed the Fermi level back. No growth is in equilibrium with so unstable a crystal. ", "The size correction reaches 4.7 eV in the first supercell, so the energy at a charge of +4 and +3 is less sure. Its structure at a charge of −1 isn't described here, and may differ by bonds that are broken or made. HSE06 often makes so wide a gap too narrow, by a few tenths of an eV or, in the widest, by over 2 eV, so levels may lie further from one edge or both than is given, and one just inside the true gap may be missed. The edges' error also passes into the formation energies of charged states, and of those with a shallow or localised carrier.", "The chemical potentials rest on energies at 0 K in r²SCAN, by our DFT code, of the elements, the host and any competing phases, each relaxed within its symmetry and searched for lower magnetic states in small cells. Those phases were picked from lists of known and predicted crystals by earlier calculations and learned potentials' estimates, so one may have been missed. Unmeasured cells that seem to be only the host with a little of the guest weren't counted.", "The potentials depend on a compound of which our lists have no measured structure. If it isn't really so stable, the defect would usually cost less."], "on HSE06": ["Our DFT code then relaxed the perfect cell and 20 of the defect's structures in HSE06, on the same lattice. The perfect cell's atoms moved by up to 0.01 Å, which gained 0.01 eV, and the defect's structures were given the same moves beforehand. The valence-band top and the gap of 5.35 eV are HSE06's by our DFT code for the crystal's own cell, whose atoms were relaxed likewise, but on a k-mesh and with its symmetry kept. That hardly changed the gap.", "At each structure's end our DFT code searched for a lower electronic state, with the net spin free. The atoms were held in that search, so it can miss a state that is lower only once they have moved. For the states that count it found none more than 0.03 eV lower.", "At a charge of +3 the defect was also relaxed from the structure and spin that it has in DD-RSH-CAM, which gave no clearly lower state that it holds tightly. At a charge of +2 the defect was also relaxed from the structure and spin that it has in DD-RSH-CAM, which gave no clearly lower state that it holds tightly. At a charge of 0 the defect was also relaxed from the structure and spin that it has in DD-RSH-CAM, which gave a lower state than it had until then. At a charge of −2 the defect was also relaxed from the structure and spin that it has in DD-RSH-CAM, which gave no clearly lower state that it holds tightly. Last, this hybrid relaxed the defect straight from each supplied structure. At +2, +1 and 0 that gave the state that counts, whose gain on relaxing is from there.", "With r²SCAN, VASP also relaxed the states that are stable or nearly so in a larger supercell, of 128 atoms whose images lie 11.9 Å apart, and corrected them likewise. That changed their energies by −0.17 eV at +4, −0.14 eV at +3, +0.03 eV at +2, +0.08 eV at +1, +0.38 eV at 0, +0.46 eV at −1 and +0.65 eV at −2. HSE06 wasn't run in that cell, and its energies at those charges are given the same changes. A still larger cell might move a level by up to as much again, either way. Any other charge takes the change of the nearest one that was repeated.", "As the Fermi level rises through the gap, the defect's charge goes from +4 to +3, then +2, then +1, then 0, then −1. (+4/+3) lies 0.42 eV above the valence-band top and 4.93 eV below the conduction-band bottom. (+3/+2) lies 0.61 eV above the valence-band top and 4.74 eV below the conduction-band bottom. (+2/+1) lies 3.17 eV above the valence-band top and 2.18 eV below the conduction-band bottom. (+1/0) lies 4.17 eV above the valence-band top and 1.17 eV below the conduction-band bottom. (0/−1) lies 4.92 eV above the valence-band top and 0.43 eV below the conduction-band bottom.", "Counting from the valence-band top, the study from r²SCAN's energies, in the same gap, has (+4/+3) at 0.76 eV; (+3/+2) at 1.10 eV; (+2/+1) at 3.05 eV; (+1/0) at 4.02 eV; (0/−1) at 4.84 eV.", "At a charge of +3, with two unpaired electrons and 87% of the atoms' spin on one Mn, it has 6 N at 1.85 to 2.19 Å. At a charge of +4, with three unpaired electrons and 89% of the atoms' spin on one Mn, it has 5 N at 1.80 to 2.17 Å, and one Al atom has moved 0.9 Å away from it. At a charge of +2, with five unpaired electrons and 84% of the atoms' spin on one Mn, it has 5 N at 1.98 to 2.28 Å, and one Al atom has moved 1.0 Å away from it. At a charge of +1, with four unpaired electrons and 86% of the atoms' spin on one Mn, it has 3 N at 1.95 to 2.22 Å and 1 Al at 2.24 Å, and one Al atom has moved 1.0 Å away from it. At a charge of 0, with three unpaired electrons and 90% of the atoms' spin on one Mn, it has 2 N at 1.90 Å and 2 Al at 2.21 to 2.27 Å, and one Al atom has moved 1.1 Å away from it.", "The defect's own relaxation in HSE06 gained 0.02 eV at +4, 0.02 eV at +3, 0.01 eV at +2, 0.01 eV at +1, 0.01 eV at 0, 0.03 eV at −1, 0.04 eV at −2 and 0.05 eV at −3.", "At a charge of +1 the defect can capture a hole from the valence-band top, which frees 3.17 eV. The atoms then move, by 1.7 amu^½ Å in mass-weighted distance, and give 0.84 eV to phonons, so the emission peaks at 2.33 eV. Of that relaxation, 0.29 eV is the correction for the cell's size, mostly for the ions' polarisation beyond it. The motion and its forces are only those within the cell. By the forces that set off that motion, the phonons' mean energy is 74 meV, and so the Huang–Rhys factor is 11. That makes the band 0.59 eV wide at half its height in the cold, and 0.62 eV at 300 K. The two states' parabolas cross 1.6 eV up, which is the classical barrier to capture without light. Any error in HSE06's gap passes into these energies. Stiff modes rule the phonons' mean energy, so the Huang–Rhys factor is a lower bound. This isn't the light of a transition within Mn's own d or f shells, which wasn't calculated. This hybrid's light, as it's calculated here, wasn't checked against measurement.", "Where Mn has a partly filled d or f shell, its levels are less sure, since its starting structures and spins come mostly from semilocal functionals, and a hybrid too can misplace such a shell.", "The charge +3 is stable by only 0.10 eV, which is within this method's error, so it may not be stable at all. HSE06 often makes so wide a gap too narrow, by a few tenths of an eV or, in the widest, by over 2 eV, so levels may lie further from one edge or both than is given, and one just inside the true gap may be missed."], "on DD-RSH-CAM": ["Our DFT code then relaxed the perfect cell and 20 of the defect's structures in DD-RSH-CAM, on the same lattice. The perfect cell's atoms moved by up to 0.01 Å, which gained 0.01 eV, and the defect's structures were given the same moves beforehand. The valence-band top and the gap of 6.00 eV are DD-RSH-CAM's by our DFT code for the crystal's own cell, whose atoms were relaxed likewise, but on a k-mesh and with its symmetry kept. That hardly changed the gap. DD-RSH-CAM's share of exact exchange falls from 100% at short range to 22% at long range, which is the inverse of the crystal's electronic permittivity, and is half way between at 0.3 Å.", "At each structure's end our DFT code searched for a lower electronic state, with the net spin free. The atoms were held in that search, so it can miss a state that is lower only once they have moved. At a charge of +3 the state that counts is that search's, with four unpaired electrons, and lies 0.77 eV below the state with two unpaired electrons from which the search began, which is part of its gain on relaxing.", "At a charge of +3 the defect was also relaxed from the structure and spin that it has in HSE06, which gave no clearly lower state that it holds tightly. At a charge of +2 the defect was also relaxed from the structure and spin that it has in HSE06, which gave no clearly lower state that it holds tightly. At a charge of 0 the defect was also relaxed from the structure and spin that it has in HSE06, which gave no clearly lower state that it holds tightly. Last, this hybrid relaxed the defect straight from each supplied structure. At +2, +1 and 0 that gave the state that counts, whose gain on relaxing is from there.", "With r²SCAN, VASP also relaxed the states that are stable or nearly so in a larger supercell, of 128 atoms whose images lie 11.9 Å apart, and corrected them likewise. That changed their energies by −0.17 eV at +4, −0.14 eV at +3, +0.03 eV at +2, +0.08 eV at +1, +0.38 eV at 0, +0.46 eV at −1 and +0.65 eV at −2. DD-RSH-CAM wasn't run in that cell, and its energies at those charges are given the same changes. A still larger cell might move a level by up to as much again, either way. Any other charge takes the change of the nearest one that was repeated.", "As the Fermi level rises through the gap, the defect's charge goes from +4 to +3, then +2, then +1, then 0, then −1. (+4/+3) lies 0.32 eV above the valence-band top and 5.69 eV below the conduction-band bottom. (+3/+2) lies 0.44 eV above the valence-band top and 5.56 eV below the conduction-band bottom. (+2/+1) lies 4.40 eV above the valence-band top and 1.61 eV below the conduction-band bottom. (+1/0) lies 5.22 eV above the valence-band top and 0.78 eV below the conduction-band bottom. (0/−1) lies 5.51 eV above the valence-band top and 0.49 eV below the conduction-band bottom.", "Counting from the valence-band top, the study from r²SCAN's energies, in HSE06's gap of 5.3 eV, has (+4/+3) at 0.76 eV; (+3/+2) at 1.10 eV; (+2/+1) at 3.05 eV; (+1/0) at 4.02 eV; (0/−1) at 4.84 eV. That puts (+4/+3) 4.59 eV, (+3/+2) 4.24 eV, (+2/+1) 2.29 eV, (+1/0) 1.33 eV and (0/−1) 0.51 eV below HSE06's conduction-band bottom.", "At a charge of +3, with four unpaired electrons and 89% of the atoms' spin on one Mn, it has 4 N at 1.84 to 2.23 Å, and one Al atom has moved 0.9 Å away from it. At a charge of +4, with three unpaired electrons and 89% of the atoms' spin on one Mn, it has 5 N at 1.82 to 2.16 Å, and one Al atom has moved 0.9 Å away from it. At a charge of +2, with five unpaired electrons and 87% of the atoms' spin on one Mn, it has 5 N at 2.01 to 2.27 Å and 1 Al at 2.45 Å, and one Al atom has moved 1.1 Å away from it. At a charge of +1, with four unpaired electrons and 88% of the atoms' spin on one Mn, it has 5 N at 1.99 to 2.42 Å and 1 Al at 2.27 Å, and one Al atom has moved 1.0 Å away from it. At a charge of 0, with three unpaired electrons and 90% of the atoms' spin on one Mn, it has 2 N at 1.91 Å and 2 Al at 2.22 to 2.27 Å, and one Al atom has moved 1.1 Å away from it.", "The defect's own relaxation in DD-RSH-CAM gained 0.04 eV at +4, 0.81 eV at +3, 0.04 eV at +2, 0.10 eV at +1, 0.02 eV at 0, 0.07 eV at −1, 0.45 eV at −2 and 0.23 eV at −3.", "At a charge of +1 the defect can capture a hole from the valence-band top, which frees 4.40 eV. The atoms then move, by 1.9 amu^½ Å in mass-weighted distance, and give 1.11 eV to phonons, so the emission peaks at 3.28 eV. Of that relaxation, 0.32 eV is the correction for the cell's size, mostly for the ions' polarisation beyond it. The motion and its forces are only those within the cell. By the forces that set off that motion, the phonons' mean energy is 70 meV, and so the Huang–Rhys factor is 16. That makes the band 0.66 eV wide at half its height in the cold, and 0.70 eV at 300 K. The two states' parabolas cross 2.4 eV up, which is the classical barrier to capture without light. Any error in DD-RSH-CAM's gap passes into these energies. Stiff modes rule the phonons' mean energy, so the Huang–Rhys factor is a lower bound. This isn't the light of a transition within Mn's own d or f shells, which wasn't calculated. This hybrid's light, as it's calculated here, wasn't checked against measurement.", "Where Mn has a partly filled d or f shell, its levels are less sure, since its starting structures and spins come mostly from semilocal functionals, and a hybrid too can misplace such a shell.", "The charge +3 is stable by only 0.06 eV, which is within this method's error, so it may not be stable at all."]}, "run_times": ["HSE06 single point, with a search for lower states, in our DFT code (64 atoms): 113 s on 8 vCPUs (AMD EPYC).", "HSE06 relaxation, with a search for lower states, in our DFT code, 18 runs (64 to 65 atoms): 65 to 2,411 s each on 8 vCPUs (AMD EPYC, Intel Xeon).", "HSE06 band edges of the host in our DFT code (16 atoms): 15 s on 16 vCPUs (AMD EPYC).", "HSE06 relaxation of the host's own cell in our DFT code (16 atoms): 73 s on 8 vCPUs (Intel Xeon).", "HSE06 band edges of the host in our DFT code (16 atoms): 43 s on 8 vCPUs (AMD EPYC).", "DD-RSH-CAM single point, with a search for lower states, in our DFT code (64 atoms): 198 s on 8 vCPUs (AMD EPYC).", "DD-RSH-CAM relaxation, with a search for lower states, in our DFT code, 18 runs (64 to 65 atoms): 95 to 3,725 s each on 8 vCPUs (AMD EPYC, Intel Xeon).", "DD-RSH-CAM band edges of the host in our DFT code (16 atoms): 23 s on 16 vCPUs (AMD EPYC).", "DD-RSH-CAM relaxation of the host's own cell in our DFT code (16 atoms): 127 s on 8 vCPUs (Intel Xeon).", "DD-RSH-CAM band edges of the host in our DFT code (16 atoms): 192 s on 8 vCPUs (Intel Xeon).", "HSE06 relaxation, with a search for lower states, in our DFT code, 3 runs (65 atoms): 18 to 29 s each on one H100.", "HSE06 single point, with a search for lower states, in our DFT code (65 atoms): 12 s on one H100.", "DD-RSH-CAM relaxation, with a search for lower states, in our DFT code, 3 runs (65 atoms): 29 to 77 s each on one H100.", "DD-RSH-CAM single point, with a search for lower states, in our DFT code (65 atoms): 20 s on one H100.", "HSE06 single point of a reference in our DFT code (29 atoms): 1,140 s on 8 vCPUs (AMD EPYC).", "r²SCAN single point, with a search for lower states, in our DFT code, 7 runs (64 to 65 atoms): 20 to 116 s each on 8 vCPUs (AMD EPYC, AMD EPYC 9755, Intel Xeon).", "r²SCAN single point of a reference in our DFT code (29 atoms): 81 s on 8 vCPUs (AMD EPYC)."]}